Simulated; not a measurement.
{"formula": "La3Pd2Sn2", "space_group": "Pbcm", "property": "magnetic ground state among collinear orders", "method": {"name": "r²SCAN", "program": "dft", "known_error": "On metals with no moment on V to Ni or in an f shell in our tests, it told rightly whether a magnet has a net moment or is an antiferromagnet in 4 of 7, gave moments to 7 of 18 that have no magnetic order, and made weak magnets' moments several times too large. Its competing phases and elements may have used any of our builds. Put on one zero, their energies agreed within 0.13 meV per atom in nine of ten, but about one magnetic run in fifty ended in another state."}, "notes": ["The moments are spins alone, and a site's is that within a sphere whose radius is about 0.4 of its atom's shortest bond.", "A label such as La1 counts that element's sites, in the structure's order.", "The values with spin–orbit coupling rest on a further run, with no atom moved and the spins started along c. All the others leave it out.", "The polarisation is averaged over about 0.1 eV."], "caution": "Some of these results are doubtful; see the notes after them.", "values": {"magnetic_order": "ferromagnetic", "kind_of_order_is_decided_in_this_method": false, "net_moment_μB_per_formula_unit": 0.83, "magnetisation_T": 0.052, "site_moments_μB": {"La1": 0.13, "La2": 0.07}, "spin_polarisation_at_fermi_level_percent": 30, "with_spin_orbit": {"net_spin_moment_μB_per_formula_unit": 0.82}, "without_it_on_the_same_k_points": {"net_spin_moment_μB_per_formula_unit": 0.82}, "list_of_orders": [{"order": "parallel spins", "energy_meV_per_magnetic_atom": 0}, {"order": "no moments", "energy_meV_per_magnetic_atom": 17.2}]}, "structure": {"cell": {"a": 6.073, "b": 8.773, "c": 13.958}, "sites": [["La", "4d", 0.1361, 0.24, 0.25], ["La", "8e", 0.3429, 0.5997, 0.0985], ["Pd", "8e", 0.1183, 0.5442, 0.5893], ["Sn", "4c", 0.1804, 0.25, 0], ["Sn", "4d", 0.3612, 0.892, 0.25]], "relaxed_in": "r²SCAN", "starting_structure": "a calculated one from the Alexandria database"}, "ground_state": {"method": "r²SCAN", "program": "dft", "energy_above_hull_meV_per_atom": 9}, "notes_on_the_results": {"notes": ["By their coarse meshes of k-points, the list's energies can be several meV off.", "The magnetic order is undecided, since a rougher run with opposed spins, which are slight within the atomic spheres, ended near or below parallel spins and wasn't followed up. The values are for the lowest of the other states. DFT often gives a metal weak moments that the real one lacks, so this one's may not be real.", "No state is clearly lower than this one, of those found from seven collinear starts. The list's distances and energies, per La, are from rougher runs with fewer k-points, on the structure relaxed from parallel spins. With the two compared states relaxed and with the full k-points, the best other state lies 12.5 meV per La higher. One rougher run, whose opposed spins are slight within the atomic spheres, ended 0.1 meV per La below parallel spins, and isn't counted among the other states. So parallel spins may lead by less or not at all."]}}